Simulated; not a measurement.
{"formula": "BaMn(CO3)2", "space_group": "R-3", "property": "band gap", "method": {"name": "HSE06, without phonons or spin–orbit coupling", "program": "dft", "known_error": "We have no test on such salts of divalent manganese, and in our tests on ten ionic halides without moments, to which it gave 4 to 6 eV, HSE06 was 1.1 to 2.6 eV narrower than the measured band gap."}, "notes": ["Whether the gap is direct is judged in the zone of the magnetic cell, which is twice as large as the crystal's primitive cell and folds its bands.", "Excitations within a partly filled d shell can absorb light far below this gap.", "The remaining notes are on the crystal's structure and ground state.", "r²SCAN+U can choose the wrong magnetic order, or give one to a crystal that really has none."], "structure": {"cell": {"a": 5.103, "c": 17.265}, "sites": [["Ba", "3a", 0, 0, 0], ["Mn", "3b", 0, 0, 0.5], ["C", "6c", 0, 0, 0.2417], ["O", "18f", 0.0484, 0.4738, 0.9103]], "relaxed_in": "r²SCAN+U (U = 1.7 eV on Mn)", "starting_structure": "a calculated one from the Open Quantum Materials Database"}, "values": {"band_gap_eV": 5.15, "gap_type": "direct", "least_direct_gap_eV": 5.15, "sizes_of_the_largest_moments_within_atomic_spheres_μB": {"Mn": 4.29}}, "ground_state": {"method": "r²SCAN+U", "program": "dft", "energy_above_hull_meV_per_atom": 15, "band_gap_eV": 4.12, "magnetic_order": "antiferromagnetic"}, "run_times": {"this_property": ["HSE06 single point with band energies (20 atoms, 24 k-points, bands at 5 k-points, spin-polarised): 39 s on 16 vCPUs (AMD EPYC)."]}}